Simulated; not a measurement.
{"formula": "NaAg3S2", "space_group": "Fd-3m", "property": "lattice thermal conductivity", "of": {"temperature_K": 300}, "method": {"name": "the phonons' Boltzmann equation with three-phonon, four-phonon and isotope scattering, and wave-like tunnelling between branches, on forces from r²SCAN", "program": "The DFT code, phono3py 4.13 and FourPhonon 1.3, with our own scripts for the force constants", "known_error": "In our tests near 300 K, some in PBEsol, crystals that were too anharmonic for this method or had imaginary modes came out at 0.3 to 4 times the measured value."}, "notes": ["Wavevectors q are in the reciprocal axes of the conventional cell.", "The remaining notes are on the crystal's structure and ground state.", "r²SCAN puts Cu's and Ag's filled d levels too high, so such a compound's gap is typically 0.6 to 1.1 eV too narrow, and can close."], "caution": "Some of these results are doubtful; see the notes after them.", "values": {"conductivity_W_per_m_K": null}, "structure": {"origin_choice": 2, "cell": {"a": 12.407}, "sites": [["Na", "16c", 0, 0, 0], ["Ag", "48f", 0.4534, 0.125, 0.125], ["S", "32e", 0.2359, 0.2359, 0.2359]], "relaxed_in": "r²SCAN", "starting_structure": "a measured one from the Crystallography Open Database"}, "ground_state": {"method": "r²SCAN", "program": "dft", "energy_above_hull_meV_per_atom": 0, "magnetic_order": "none"}, "notes_on_the_results": {"notes": ["The conductivity isn't settled, since at 300 K the calculated widths of its phonons are on average 68.0% of their frequencies, counting none as over 100%, and we trust this perturbation theory only up to 8%. The fitted force constants give no imaginary phonon.", "The solution itself came to 0.31 W/(m K), as a mean over directions. That and the figures below may be far off, and count as no values. In our tests, crystals that were too anharmonic mostly came out at 0.4 to 0.9 times their measured conductivities, but CuI at 4 times. The force constants were fitted to the forces in 32 randomly displaced supercells, with Born charges found by perturbation theory with r²SCAN.", "The heat capacity is 1.99 MJ/(m³ K). In displacements as large as classical thermal motion's, the cubic forces are 29% of the harmonic ones. The strongest bonds set that figure, which says little of a loosely held atom. Over all the modes, most of which carry little heat, the phonons' widths are on average 68.0% of their frequencies. Four-phonon collisions make 35% of the scattering of those that carry the heat.", "Half of the heat is carried by phonons below 169 cm⁻¹, and nine tenths below 222, in a spectrum that reaches 308 and whose widest gap runs from 247 to 278. Half is carried by free paths of over 0.13 nm, in modes that hold 5.1% of the heat capacity. Half is carried by phonons that are faster than 1.1 km/s, and half by those that live longer than 0.10 ps. These medians follow whichever modes still carry the heat, so more scattering can raise them.", "By frequency, 30% of the heat is carried below 125 cm⁻¹, and from there, in steps of 25 cm⁻¹, the shares are 9, 15, 26, 13 and 6%, with 1% above 250. By branch, counted from the lowest at each wavevector, the first 6 carry 0, 0, 0, 0, 0 and 0%, and the other 66 together 100%.", "These are the 8 modes with the largest shares of the heat on this mesh of 343 wavevectors, each with its number of equivalent wavevectors, its frequency, speed and lifetime, and their joint share: branch 50 at q = (5/7, 1/7, 1/7), ×24, 186 cm⁻¹, 2.4 km/s, 0.13 ps, 2.7%; branch 37 at q = (6/7, 2/7, 0), ×24, 120 cm⁻¹, 1.6 km/s, 0.24 ps, 2.3%; branch 37 at q = (5/7, 1/7, 1/7), ×24, 114 cm⁻¹, 1.3 km/s, 0.31 ps, 2.0%; branch 57 at q = (5/7, 3/7, 1/7), ×48, 222 cm⁻¹, 1.6 km/s, 0.10 ps, 1.9%; branch 37 at q = (5/7, 3/7, 1/7), ×48, 117 cm⁻¹, 0.83 km/s, 0.28 ps, 1.6%; branch 50 at q = (4/7, 2/7, 0), ×24, 177 cm⁻¹, 2.2 km/s, 0.08 ps, 1.5%; branch 49 at q = (5/7, 3/7, 1/7), ×48, 174 cm⁻¹, 1.6 km/s, 0.08 ps, 1.5%; branch 40 at q = (6/7, 2/7, 0), ×24, 132 cm⁻¹, 1.4 km/s, 0.19 ps, 1.5%. The modes nearest Γ also stand for the longer waves that the mesh misses, so their shares, and those of the lowest frequencies, depend on the mesh. The four-phonon rates are sampled at random, so the lifetime and share of a mode that is scattered mostly that way can be far off.", "It would be 5% higher without four-phonon scattering, the same with one isotope of each element, and the same by relaxation times. Tunnelling between modes gives 95% of it, or 0.30 W/(m K), which is left out of the shares of the heat above. In grains of 100 nm, whose walls scatter every phonon, it is 0.31 W/(m K), or 100% as much. That includes 0.30 W/(m K) of tunnelling, which was calculated again with the walls' scattering added to the modes' widths. Of the heat in those grains, tunnelling aside, half is carried below 169 cm⁻¹ and nine tenths below 222, and the lowest three branches carry 0%. Tunnelling isn't calculated again for the mean values without four-phonon scattering and with one isotope of each element, but is held at 0.30 W/(m K).", "By the fitted force constants, the lowest optical mode at Γ is 11 cm⁻¹, with 99% of its kinetic energy on Ag; and the lowest mode of the waves that double the cell, at L, is 8 cm⁻¹, moving the atoms mostly across the wavevector, with 98% of its kinetic energy on Ag. Under 40 cm⁻¹ the fit can be off by tens of cm⁻¹, and can hide a weak instability. A mode can be low because its atoms are heavy, so these shares needn't show which atom is held most loosely.", "At 300 K its phonons are strongly damped. Heat then also shifts their frequencies, which is left out, and can change the value by a third or more.", "In its harmonic spectrum, by frozen waves, a mode at Γ or on the zone's boundary is too soft, beside the calculation's noise, to be sure of its frequency or that it's real.", "The remaining notes are on the crystal's structure and ground state.", "Learned potentials relaxed some other structures of this formula and put them higher, and DFT didn't calculate them, so one may still be lower."]}, "run_times": {"this_property": ["Drawing of randomly displaced supercells: 2 s on 4 vCPUs (AMD EPYC).", "r²SCAN single point, 36 runs: from 15 s (72 atoms, 4 k-points) to 98 s (120 atoms, 9 k-points) on 16 vCPUs (AMD EPYC), summing to 24 min.", "r²SCAN DFPT permittivity and Born charges with their ground state (24 atoms, 4×4×4 k-mesh, further k-points of its own for the field's response): 55 s on 16 vCPUs (AMD EPYC).", "phono3py and FourPhonon, phonon Boltzmann transport with three-phonon scattering and randomly sampled four-phonon processes, after a fit of force constants to given forces (24 atoms, 343 three-phonon q-points): 93 s on 16 vCPUs (AMD EPYC).", "Together these used 7.0 vCPU-hours."]}}